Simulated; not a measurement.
{"formula": "YbRhIn5", "space_group": "P4/mmm", "property": "plasma frequency and Fermi velocity", "method": {"name": "r²SCAN", "program": "The DFT code and BoltzTraP2 26.3.1", "known_error": "In our tests on 28 metals, its plasma frequencies missed the measured ones by 13% in the median and were mostly too high, most of all in the magnets Fe and FeSn, at 1.7 and 2.6 times the measured."}, "notes": ["BoltzTraP2 interpolated the bands from 320 irreducible k-points. The sums over the Fermi surface are at 300 K, without spin–orbit coupling. The plasma frequency is Drude's, unscreened. All electrons are taken to have one mean free path λ, which isn't calculated. Correlations that make electrons heavier are left out.", "The remaining notes are on the crystal's structure and ground state.", "r²SCAN binds trivalent Yb too weakly, by about 0.6 eV for each Yb atom beyond its usual error, and divalent YbCl₂ by 0.4, in our tests against measurement. It also puts Yb's filled 4f levels too high, which narrows the gap of a compound of divalent Yb or closes it."], "values": {"plasma_frequency_eV": 4.53, "rms_fermi_velocity_1e5_m_per_s": 6.93, "resistivity_times_mean_free_path_1e-16_ohm_m2": 17.3, "lowest_plasma_frequency_eV": 3.9, "highest_plasma_frequency_eV": 4.81, "resistivity_times_mean_free_path_along_best_axis_1e-16_ohm_m2": 15.5, "resistivity_times_mean_free_path_along_worst_axis_1e-16_ohm_m2": 22.5}, "structure": {"cell": {"a": 4.619, "c": 7.457}, "sites": [["Yb", "1a", 0, 0, 0], ["Rh", "1b", 0, 0, 0.5], ["In", "1c", 0.5, 0.5, 0], ["In", "4i", 0, 0.5, 0.3003]], "relaxed_in": "r²SCAN", "starting_structure": "a measured one from the Crystallography Open Database"}, "ground_state": {"method": "r²SCAN", "program": "dft", "energy_above_hull_meV_per_atom": 0, "magnetic_order": "none"}, "notes_on_the_results": {"notes": ["The plasma frequency is 4.81 eV in the ab plane and 3.90 along c, with a root mean square of 4.53. On their own k-mesh, these sums have 0.37 states per eV and atom at the Fermi level.", "The resistivity times λ is 15.5 × 10⁻¹⁶ Ω m² in the ab plane and 22.5 along c, with a harmonic mean of 17.3.", "The remaining notes are on the crystal's structure and ground state.", "Spin–orbit coupling takes the ground state's density of states at the Fermi level from 0.37 to 0.51 per eV per atom."]}, "run_times": {"this_property": ["r²SCAN single point with band energies, 2 runs (7 atoms, 294 k-points): 17 s (bands at 60 k-points) and 23 s (bands at 129 k-points) on 4 vCPUs (AMD EPYC).", "r²SCAN single point with band energies, 3 runs (7 atoms, 294 k-points, bands at 320 k-points): 12 to 22 s each on 16 vCPUs, summing to 47 s.", "BoltzTraP2, band interpolation and Boltzmann transport, 3 runs (7 atoms, 10 bands): from 17 s (60 irreducible k-points) to 18 s (129 irreducible k-points) on 4 vCPUs (Intel Xeon), summing to 52 s.", "Together these used 19 vCPU-minutes."]}}